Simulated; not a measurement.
{"formula": "C16H12I2", "space_group": "R-3m", "property": "band gap under pressure", "method": {"name": "r²SCAN+rVV10, from cells of slightly less and more volume with the shape and atoms relaxed, at 0 K", "program": "dft", "known_error": "In our tests of r²SCAN on nine mostly stiff crystals without moments, the gap's dE/d ln V was on average 1.0 eV from the measured one and its dE/dP 7 meV per GPa, though a soft crystal's error per GPa can be many times that."}, "notes": ["Its molecules, chains or layers are only weakly bound to one another, so the modulus, and any slope per GPa, is rough.", "The slopes leave out spin–orbit coupling, which can change them.", "The remaining notes are on the crystal's structure and ground state.", "In a crystal of molecules, the gap in r²SCAN+rVV10 was typically 35 to 45% narrower than by G₀W₀ in our tests."], "structure": {"cell": {"a": 8.641, "c": 15.485}, "sites": [["C", "6c", 0, 0, 0.0469], ["C", "6c", 0, 0, 0.2193], ["C", "18h", 0.0862, 0.9138, 0.1625], ["C", "18h", 0.0857, 0.9143, 0.8951], ["H", "18h", 0.1537, 0.8463, 0.9199], ["H", "18h", 0.1545, 0.8455, 0.1867], ["I", "6c", 0, 0, 0.3593]], "relaxed_in": "r²SCAN+rVV10", "starting_structure": "a measured one from the Crystallography Open Database"}, "values": {"gap_slope_with_pressure_meV_per_GPa": -178, "gap_slope_with_log_volume_eV": 1.96, "least_direct_gap_slope_with_log_volume_eV": 1.87, "hydrostatic_bulk_modulus_GPa": 11.0}, "ground_state": {"method": "r²SCAN+rVV10", "program": "dft", "energy_above_hull_meV_per_atom": 524, "band_gap_eV": 3.34, "band_gap_with_spin_orbit_eV": 3.24, "magnetic_order": "none"}, "notes_on_the_results": {"notes": ["With 2% less and more volume (steps of 0.02 in ln V), and the shape and atoms relaxed, the pressure changes by +0.24 and −0.20 GPa, which is a bulk modulus of 11.0 GPa. Each 1% of volume changes a by 0.48% and c by 0.04%.", "The r²SCAN+rVV10 gap changes by −41 meV when squeezed and by +38 meV when stretched, so dE/d ln V is 1.96 eV and dE/dP is −177.8 meV per GPa.", "The least direct gap changes by −37 meV when squeezed and by +38 meV when stretched, so its dE/d ln V is 1.87 eV and its dE/dP is −170.3 meV per GPa.", "The remaining notes are on the crystal's structure and ground state.", "Its volume ends 7% smaller than in the measured structure from which it began. The calculation leaves out thermal and zero-point expansion."]}, "run_times": {"this_property": ["r²SCAN+rVV10 relaxation in a fixed cell, 5 runs (30 atoms, 175 k-points): from 9 s (1 step) to 43 s (7 steps) on 16 vCPUs (Intel Xeon), summing to 1.7 min.", "r²SCAN+rVV10 single point with band energies, 3 runs (30 atoms, 32 k-points, bands at 15 k-points): 4 to 7 s each on 16 vCPUs, summing to 18 s.", "Together these used 32 vCPU-minutes."]}}